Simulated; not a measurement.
{"formula": "MgTa2S4", "space_group": "Imm2", "property": "electronic permittivity and Born charges", "method": {"name": "HSE06 perturbation theory, with the ions held, on the structure from r²SCAN", "program": "dft", "known_error": "In our tests of HSE06 on 19 crystals without moments, the electronic permittivity was typically 2% from the measured one, and at worst 35% too low."}, "notes": ["The structure's stability wasn't tested in HSE06.", "The values leave out spin–orbit coupling.", "The remaining notes are on the crystal's structure and ground state.", "The crystal lies 50 meV per atom above another structure of this formula, one from our own calculations in space group Pnnm."], "caution": "Some of these results are doubtful; see the notes after them.", "structure": {"cell": {"a": 3.345, "b": 13.377, "c": 5.734}, "sites": [["Mg", "2a", 0, 0, 0], ["Ta", "4d", 0, 0.2522, 0.0098], ["S", "4d", 0, 0.1326, 0.677], ["S", "4d", 0, 0.3687, 0.674]], "relaxed_in": "r²SCAN", "starting_structure": "a calculated one, made by putting other elements into a structure from the Materials Project or the Crystallography Open Database and relaxing it with the learned potential PET-OMat"}, "values": {"electronic_permittivity": null, "refractive_index": null, "principal_refractive_indices": null, "birefringence": null, "reflectance_below_the_gap": null, "electronic_polarisability_Å3_per_formula_unit": null, "electronic_permittivity_tensor": null, "born_charges_e": null}, "ground_state": {"method": "r²SCAN", "program": "dft", "energy_above_hull_meV_per_atom": 50, "magnetic_order": "none"}, "notes_on_the_results": {"notes": ["Those differ slightly, which adds to the error of any difference between the runs, and can by itself fail a check.", "The numbers that follow are only as calculated, and are too unsure to count as results. The response to a field didn't converge with the k-points of our usual mesh, and no finer one was run.", "Electronic permittivity ε∞, with the ions held: 12.62 along a, 6.17 along b and 12.53 along c, with a mean of 10.44. Well below the gap and above the vibrations, the mean gives a refractive index of 3.231, and the birefringence is 1.069.", "Born charges in e, as means over directions: Mg +2.73 (principal values +1.95, +2.02 and +4.21), Ta +0.16, S1 −0.68 (principal values −1.22, −0.44 and −0.40), S2 −0.84 (principal values −1.46, −0.78 and −0.29).", "Where the gap without exact exchange is narrow or closed, as it is here, HSE06's electronic permittivity can be far off.", "The remaining notes are on the crystal's structure and ground state.", "In r²SCAN, a gap as narrow as this crystal's is often half the real one, or less."]}, "run_times": {"this_property": ["HSE06 single point (7 atoms, 60 k-points): 13 s on 16 vCPUs (AMD EPYC).", "HSE06 DFPT permittivity and Born charges with their ground state (7 atoms, 60 k-points): 14 min on 16 vCPUs (AMD EPYC).", "r²SCAN DFPT permittivity and Born charges with their ground state (7 atoms, 60 k-points): 76 s on 4 vCPUs (AMD EPYC).", "r²SCAN DFPT permittivity and Born charges with their ground state (7 atoms, 432 k-points, further k-points of its own for the field's response): 25 s on 16 vCPUs (AMD EPYC).", "Together these used 4.1 vCPU-hours."]}}